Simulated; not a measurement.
{"formula": "CaTa2Ir2", "space_group": "I4/mmm", "property": "relaxed structure and formation energy", "method": {"name": "r²SCAN", "program": "our DFT code", "known_error": "On alloys and other crystals with few anions or none in our tests, it missed measured formation enthalpies by 0.05 eV per atom and volumes by 1.5% on average. Its competing phases and elements may have used one too. Put on one zero, their energies agreed within 0.13 meV per atom in nine of ten, but about one magnetic run in fifty ended in another state."}, "notes": ["A learned potential took the relaxation's first steps, and DFT finished it. No distortion of lower symmetry was looked for, except any that an order of spins or orbitals brings, so the crystal may be unstable against one.", "The values with spin–orbit coupling rest on a further run, with no atom moved. All the others leave it out. In our tests on six compounds, our DFT code and VASP differed by 0.01 eV per atom on average in the coupling's effect on the formation energy.", "The hull is built from a list of measured and predicted phases of these elements, in the same method. Most of those were relaxed by a learned potential and then loosely by DFT, which in a few left the potential's cell as it was.", "In our tests the cohesive energies of 22 transition metals missed by 0.4 eV per atom on average, and a compound carries its elements' errors in proportion.", "The states at the Fermi level are averaged over about 0.1 eV.", "The formation energy is relative to fcc Ca, bcc Ta and fcc Ir.", "Our list of phases has no other structure of this formula, so none was compared."], "structure": {"cell": {"a": 4.429, "c": 10.483}, "sites": [["Ca", "2a", 0, 0, 0], ["Ta", "4d", 0, 0.5, 0.25], ["Ir", "4e", 0, 0, 0.3754]], "relaxed_in": "r²SCAN", "before_relaxation": {"source": "a calculated one from the Open Quantum Materials Database", "space_group": "I4/mmm", "cell": {"a": 4.449, "c": 10.55}, "sites": [["Ca", "2a", 0, 0, 0], ["Ta", "4d", 0, 0.5, 0.25], ["Ir", "4e", 0, 0, 0.3751]]}}, "values": {"formation_energy_eV_per_atom": -0.604, "energy_above_hull_meV_per_atom": 0, "cohesive_energy_eV_per_atom": 7.05, "band_gap_eV": 0.0, "states_at_fermi_level_per_eV_per_atom": 0.54, "unenhanced_sommerfeld_coefficient_mJ_per_K2_per_mol_of_atoms": 1.28, "density_g_per_cm3": 12.7, "volume_Å3_per_atom": 20.56, "magnetic_order": "none", "formation_energy_with_spin_orbit_eV_per_atom": -0.616, "band_gap_with_spin_orbit_eV": 0.0, "states_at_fermi_level_with_spin_orbit_per_eV_per_atom": 0.54, "dimensions_of_bonding": 3, "is_polar": false, "nearest_neighbours_Å": {"Ta–Ir": 2.58, "Ca–Ir": 3.39}, "neighbours": {"Ca": "8 Ir at 3.39 Å and 8 Ta at 3.43 Å", "Ta": "4 Ir at 2.58 Å, 4 Ta at 3.13 Å and 4 Ca at 3.43 Å [distorted cuboctahedron]", "Ir": "4 Ta at 2.58 Å, 1 Ir at 2.61 Å and 4 Ca at 3.39 Å"}, "lowest_mixture_of_other_formulas": [{"formula": "Ca2TaIr3", "space_group": "P6_3/mmc", "share_of_atoms": 0.6, "formation_energy_eV_per_atom": -0.618, "structure_is_by_analogy": true}, {"formula": "Ta3Ir", "space_group": "Pm-3n", "share_of_atoms": 0.4, "formation_energy_eV_per_atom": -0.542, "structure_is_by_analogy": true}], "energy_above_that_mixture_meV_per_atom": -16}, "notes_on_the_results": {"notes": ["The relaxed crystal is itself among the listed phases, one from OQMD.", "No lower state came from starting with parallel spins."]}, "run_times": {"relaxation_and_ground_state": ["The learned potential PET-MAD, first guess at the structure, which DFT may not use (5 atoms): 17 s on 4 vCPUs (AMD EPYC).", "Our DFT code, r²SCAN single point, 5 runs (5 atoms): from 7 s (400 k-points, light settings) to 12 s (864 k-points) on 4 vCPUs (AMD EPYC), summing to 47 s.", "Our DFT code, r²SCAN relaxation (5 atoms, 400 k-points, 6 steps): 13 s on 4 vCPUs (AMD EPYC).", "Our DFT code, r²SCAN single point with band energies (5 atoms, 512 k-points, bands at 199 k-points): 18 s on 4 vCPUs (AMD EPYC).", "Our DFT code, r²SCAN single point with density of states (5 atoms, 243 k-points, 1,944-point k-mesh for the density of states): 12 s on 4 vCPUs (AMD EPYC).", "Our DFT code, r²SCAN+SOC single point with density of states (5 atoms, 243 k-points, 1,944-point k-mesh for the density of states): 14 s on 16 vCPUs (AMD EPYC).", "Together these used 11 vCPU-minutes."]}}